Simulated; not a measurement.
{"formula": "C4H3KN2O4", "space_group": "C2/c", "property": "lattice thermal conductivity", "of": {"temperature_K": 600}, "method": {"name": "the phonons' Boltzmann equation with three-phonon, four-phonon and isotope scattering, and wave-like tunnelling between branches, on forces from r²SCAN+rVV10", "program": "The DFT code, phono3py 4.13 and FourPhonon 1.3, with our own scripts for the force constants", "known_error": "In our tests near 300 K, some in PBEsol, crystals that were too anharmonic for this method or had imaginary modes came out at 0.3 to 4 times the measured value."}, "notes": ["An element's sites are numbered in the order in which the structure lists them.", "Wavevectors q are in the reciprocal axes of the conventional cell.", "The remaining notes are on the crystal's structure and ground state.", "The gap in r²SCAN+rVV10 is typically 20 to 30% too narrow, by our tests."], "caution": "Some of these results are doubtful; see the notes after them.", "structure": {"cell": {"a": 8.478, "b": 13.362, "c": 11.127, "beta": 99.66}, "sites": [["K", "8f", 0.1379, 0.0931, 0.4389], ["C", "8f", 0.1326, 0.2793, 0.8717], ["C", "8f", 0.1696, 0.1746, 0.8638], ["C", "8f", 0.1894, 0.3497, 0.1964], ["C", "8f", 0.2175, 0.3646, 0.8423], ["O", "8f", 0.091, 0.1083, 0.904], ["O", "8f", 0.1099, 0.2685, 0.5482], ["O", "8f", 0.13, 0.4467, 0.872], ["O", "8f", 0.1594, 0.1214, 0.1987], ["N", "8f", 0.0009, 0.3172, 0.9155], ["N", "8f", -0.0059, 0.4144, 0.9157], ["H", "8f", 0.0846, 0.3058, 0.1571], ["H", "8f", 0.1631, 0.4293, 0.1885], ["H", "8f", 0.2169, 0.328, 0.2925]], "relaxed_in": "r²SCAN+rVV10", "starting_structure": "a measured one from the Crystallography Open Database"}, "values": {"conductivity_W_per_m_K": null}, "ground_state": {"method": "r²SCAN+rVV10", "program": "dft", "energy_above_hull_meV_per_atom": 446, "magnetic_order": "none"}, "notes_on_the_results": {"notes": ["The conductivity isn't settled, since the calculation gives its phonons a mean width of 55.5% of their frequencies, counting none as over 100%, which is too wide for the method, whose limit is 8%. That width may be the method's error, since the crystal has stiff bonds, with phonons up to 3156 cm⁻¹, and where such bonds swing, as in a molecular ion, this method can overstate four-phonon scattering. Without four-phonon scattering, whose calculated rates are unsure once they are so high, the mean width would be 7.6%. The fitted force constants give no imaginary phonon.", "The solution itself came to 2.74 W/(m K), as a mean over directions. That and the figures below may be far off, and count as no values. In our tests, crystals that were too anharmonic mostly came out at 0.4 to 0.9 times their measured conductivities, but CuI at 4 times. The force constants were fitted to the forces in 70 randomly displaced supercells, with Born charges found by perturbation theory with r²SCAN.", "By direction, the solution came to 2.71 W/(m K) along a, 3.55 along b and 2.01 along c, and its principal values are 1.96, 2.72 and 3.55. The lowest lies 5° from the normal to a and b.", "The heat capacity is 2.66 MJ/(m³ K). In displacements as large as classical thermal motion's, the cubic forces are 17% of the harmonic ones. The strongest bonds set that figure, which says little of a loosely held atom. Over all the modes, most of which carry little heat, the phonons' widths are on average 55.5% of their frequencies, and would be 7.6% without four-phonon scattering. Four-phonon collisions make 75% of the scattering of those that carry the heat.", "Half of the heat is carried by phonons below 29 cm⁻¹, and nine tenths below 111, in a spectrum that reaches 3156 and whose widest gap runs from 1772 to 3026. Half is carried by free paths of over 0.51 nm, in modes that hold 0.33% of the heat capacity. Half is carried by phonons that are faster than 2.1 km/s, and half by those that live longer than 0.25 ps. These medians follow whichever modes still carry the heat, so more scattering can raise them.", "By frequency, in steps of 100 cm⁻¹ from zero, the shares of the heat are 89, 3, 2, 0, 1, 0 and 1%, with 5% above 700. By branch, counted from the lowest at each wavevector, the first 6 carry 29, 29, 3, 11, 3 and 4%, and the other 162 together 21%.", "These are the 8 modes with the largest shares of the heat on this mesh of 90 wavevectors, each with its number of equivalent wavevectors, its frequency, speed and lifetime, and their joint share: branch 2 at q = (1/5, 0, 0), ×2, 16 cm⁻¹, 3.0 km/s, 1.9 ps, 17.7%; branch 1 at q = (0, 1/3, 1/3), ×4, 25 cm⁻¹, 2.8 km/s, 0.52 ps, 9.6%; branch 1 at q = (0, 1/3, 0), ×2, 9 cm⁻¹, 1.1 km/s, 2.5 ps, 3.6%; branch 1 at q = (1/5, 1/3, −1/3), ×4, 24 cm⁻¹, 2.3 km/s, 0.23 ps, 2.5%; branch 4 at q = (0, 0, 1/3), ×2, 31 cm⁻¹, 2.7 km/s, 0.23 ps, 2.5%; branch 1 at q = (0, 0, 1/3), ×2, 13 cm⁻¹, 1.6 km/s, 0.59 ps, 2.3%; branch 6 at q = (1/5, 0, −1/3), ×2, 48 cm⁻¹, 2.6 km/s, 0.26 ps, 2.3%; branch 4 at q = (1/5, 0, 0), ×2, 36 cm⁻¹, 4.5 km/s, 0.10 ps, 2.3%. The modes nearest Γ also stand for the longer waves that the mesh misses, so their shares, and those of the lowest frequencies, depend on the mesh. The four-phonon rates are sampled at random, so the lifetime and share of a mode that is scattered mostly that way can be far off.", "It would be 8% higher without four-phonon scattering, the same with one isotope of each element, and the same by relaxation times, which treat every collision as resisting the flow. Tunnelling between modes gives 99% of it, or 2.7 W/(m K), which is left out of the shares of the heat above. In grains of 100 nm, whose walls scatter every phonon, it is 2.74 W/(m K), or 100% as much. That includes 2.7 W/(m K) of tunnelling, which was calculated again with the walls' scattering added to the modes' widths. Of the heat in those grains, tunnelling aside, half is carried below 29 cm⁻¹ and nine tenths below 114, and the lowest three branches carry 60%. With tunnelling, the conductivity within such a grain is 2.71 W/(m K) along a, 3.55 along b and 2.01 along c. Tunnelling isn't calculated again for the mean values without four-phonon scattering and with one isotope of each element, but is held at 2.7 W/(m K).", "By the fitted force constants, the lowest optical mode at Γ is 32 cm⁻¹, moving the atoms mostly along b, with 38% of its kinetic energy on O (14% on O4 and 10% on O3), 31% on C, 17% on K and 12% on N; and the lowest mode of the waves that double the cell, at q = (0, 0, 1/2), is 20 cm⁻¹, moving the atoms mostly along b, with 36% of its kinetic energy on O (10% on O4), 28% on C, 20% on K and 14% on N. Under 40 cm⁻¹ the fit can be off by tens of cm⁻¹, and can hide a weak instability. A mode can be low because its atoms are heavy, so these shares needn't show which atom is held most loosely.", "At 600 K its phonons are strongly damped. Heat then also shifts their frequencies, which is left out, and can change the value by a third or more. The widths and the four-phonon share may be too high, and the conductivity too low, since the crystal has stiff bonds, with phonons up to 3156 cm⁻¹, and where such bonds swing, as in a molecular ion, this method can overstate four-phonon scattering. Hydrogen's zero-point motion is large, and its effect on the force constants is left out. In our test, r²SCAN gave LiH 1.5 times its measured conductivity, and NaH 3 times a pressed pellet's.", "In its harmonic spectrum, by frozen waves, a mode at Γ or on the zone's boundary is too soft, beside the calculation's noise, to be sure of its frequency or that it's real."]}, "run_times": {"this_property": ["Drawing of randomly displaced supercells: 11 s on 4 vCPUs (AMD EPYC).", "r²SCAN+rVV10 single point, 74 runs: from 6 s (168 atoms, 1 k-point) to 77 s (280 atoms, 4 k-points) on 16 vCPUs, summing to 34 min.", "r²SCAN DFPT permittivity and Born charges with their ground state (56 atoms, 18 k-points, further k-points of its own for the field's response): 34 s on 16 vCPUs (Intel Xeon).", "phono3py and FourPhonon, phonon Boltzmann transport with three-phonon scattering and randomly sampled four-phonon processes, after a fit of force constants to given forces (56 atoms, 90 three-phonon q-points): 21 min on 32 vCPUs (AMD EPYC).", "Together these used 20 vCPU-hours."]}}